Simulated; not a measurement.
{"formula": "GeSeS", "space_group": "Pmm2", "property": "one free layer's structure and bands, and the energy to peel it off the crystal", "method": {"name": "r²SCAN+rVV10, with HSE06 for the gap that is marked so", "program": "dft", "known_error": "In our tests its exfoliation energies lay within the wide scatter of measurements for three crystals and 35% under the one measurement for a fourth, the gaps of 11 monolayers were on average a fifth narrower than tunnelling spectra give on a substrate (which itself narrows them), and the ionisation energies of three dichalcogenides were within 0.15 eV of the usual values on a substrate, so that with the narrow gaps their affinities came out 0.4 to 0.6 eV too large, while wide-gap BN's ionisation energy was 1.5 eV too small. Those tests were all without HSE06."}, "notes": ["A layer's two faces differ, and the crystal's layers all point one way, so the free layer's energy includes that of the field across it, which the crystal lacks.", "X lies along the layer's a, and Y along its b.", "The layer is polar, so its ionisation energies and affinities are for its lower face and then its upper one, by the heights in its structure.", "The layer's values leave out spin–orbit coupling.", "The shortest contact between the crystal's layers is Se–S.", "The layer was relaxed with about 14 Å of vacuum between its images, keeping its symmetry, and wasn't tested for distortions or unstable vibrations. Its cell is converged to about 0.3% by its stress, with any steps made between relaxations in fixed cells.", "The space group and the ground state are the bulk crystal's, as are the sizes of the errors in the later notes, though their warnings about the method hold for the layer too."], "caution": "Some of these results are doubtful; see the notes after them.", "values": {"exfoliation_energy_meV_per_Å2": 16.6, "exfoliation_energy_meV_per_atom": 70, "layer_band_gap_eV": 0.84, "layer_gap_is_direct": null, "layer_least_direct_gap_eV": 0.93, "layer_least_direct_gap_at": "Y", "layer_band_gap_hse06_eV": 1.48, "layer_ionisation_energy_eV": [5.17, 4.77], "layer_electron_affinity_eV": [4.32, 3.93], "layer_step_in_vacuum_level_eV": 0.4, "layer_magnetic_order": "none", "layer_thickness_between_outermost_nuclei_Å": 2.92, "layer_strain_when_freed_percent": 0.0, "layer_spacing_in_the_crystal_Å": 5.72, "shortest_contact_between_layers_Å": 3.77}, "structure": {"free_layer": {"layer_group_in_its_standard_setting": "pmm2", "cell": {"a": 3.516, "b": 3.622, "gamma": 90.0}, "columns": ["element", "x", "y", "height_Å"], "atoms": [["Ge", 0.0, 0.0, -0.058], ["Se", 0.0, 0.5, 1.459], ["S", 0.5, 0.0, -1.459]], "relaxed_in": "r²SCAN+rVV10"}, "bulk_crystal": {"cell": {"a": 3.516, "b": 3.622, "c": 5.722}, "sites": [["Ge", "1a", 0, 0, 0], ["Se", "1b", 0, 0.5, 0.265], ["S", "1c", 0.5, 0, 0.7539]], "relaxed_in": "r²SCAN+rVV10", "starting_structure": "a calculated one from the Alexandria database"}}, "ground_state": {"method": "r²SCAN+rVV10", "program": "dft", "energy_above_hull_meV_per_atom": 50, "magnetic_order": "none"}, "notes_on_the_results": {"notes": ["The layer's gap comes out indirect, with its valence top at Y and its conduction bottom at Γ, but by under 0.1 eV, too little for the method to settle.", "In HSE06, by the DFT code, at the same positions and without spin–orbit coupling or a dipole correction, the layer's gap is 1.48 eV, indirect by 0.12 eV. The crystal's gap in HSE06 is 0.90 eV.", "The remaining notes are on the crystal's structure and ground state.", "The crystal's relaxation began in space group P1 with 3 atoms in the primitive cell, and ended within 0.03 Å of the higher symmetry of space group Pmm2.", "In r²SCAN+rVV10, a gap as narrow as this crystal's is often half the real one, or less."]}, "run_times": {"this_property": ["r²SCAN+rVV10 single point, 5 runs (3 atoms): from 9 s (81 k-points, cell with vacuum) to 19 s (567 k-points) on 4 vCPUs (AMD EPYC), summing to 69 s.", "r²SCAN+rVV10 relaxation in a fixed cell, 3 runs (3 atoms, 81 k-points, cell with vacuum): from 11 s (5 steps) to 12 s (4 steps) on 4 vCPUs (AMD EPYC), summing to 34 s.", "r²SCAN+rVV10 single point with band energies, 3 runs (3 atoms, 81 k-points, cell with vacuum): from 11 s (bands at 27 k-points) to 27 s (bands at 135 k-points) on 4 vCPUs (AMD EPYC), summing to 50 s.", "HSE06 single point with band energies, 3 runs (3 atoms): from 13 s (216 k-points, bands at 1 k-point) to 18 s (98 k-points, bands at 4 k-points) on 16 vCPUs (AMD EPYC), summing to 48 s.", "Together these used 23 vCPU-minutes."]}}